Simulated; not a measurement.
{"material": "amorphous Ga₀.₈Nb₀.₂O₁.₇ on monolayer MoS₂", "family": "amorphous insulators on monolayer channels", "design": {"channel": "MoS2", "host": "Ga", "guest": "Nb", "share": 0.2, "nitrogen": 0}, "what": "one periodic stack of amorphous Ga₀.₈Nb₀.₂O₁.₇ and monolayer MoS₂, with two interfaces", "formula": "Ga40Mo12Nb10H8O89S24", "method": "A stack is periodic, with one perfect trigonal prismatic sheet of 12 formula units between the two faces of a film of the insulator. The film was melted and quenched alone by the learned potential PET-MAD, with every mass set to 25 u, and four hydrogens on each face, which extra anions balance (two H₂O in an oxide). Restraints kept it within 21 Å, the anions apart, and each hydrogen on an anion near its face. That potential, with D3's dispersion, laid the sheet on the film and set the stack's height. Then r²SCAN+rVV10 relaxed its atoms for up to about eight steps at Γ, and r²SCAN at one other k-point lined up the sheet and the film's middle by the potentials at their atoms. The insulator's edges are medians over 6 cells of the glass alone, which PET-MAD quenched and r²SCAN relaxed. They are from PBE0 with 1/ε∞ of exact exchange, in one snapshot of PET-MAD's zero-point and 300 K vibrations. The sheet is cut from the 2H crystal, as r²SCAN+rVV10 relaxes that. Its edges are the free sheet's in HSE06, each moved as spin–orbit coupling moves r²SCAN's. The code is our DFT code, but for the crystal, the spin–orbit shifts and the glass's ε∞, which are VASP's.", "check_against_measurements": {"summary": "This method failed its check, against 20 barriers for holes by photoemission on MoS₂ and WS₂ of one or more layers. A change of insulator was 1.31 eV off (root mean square), where 0.5 was allowed and predicting no change gives 1.28. The values were 1.0 eV off, and the worst, one each of TiO₂ and ZnO, 2.5 eV. Three changes of channel on silica were 0.95 eV off, against 0.57. Six conduction edges by internal photoemission were from 0.4 eV too low to 1.4 eV too high. These figures are from before hydrogen was tethered to the anions in the melt. The channel's gap, which the barrier for electrons subtracts, is unchecked, as are the density, the permittivity and the bonds.", "properties": {}}, "caveats": ["The barriers rest on the dipoles of the film's faces, which the potential and the assumed amount of hydrogen set, and the standard errors leave that out. The potential feels no long-range field, and nothing keeps a film unpolarised. So a stack's barriers are for the film's middle, between faces whose own can differ by 2 eV. An insulator that is grown on a sheet may meet it quite differently, and its screening of the sheet's gap isn't included.", "A stack has a gap if r²SCAN gives it over 0.3 eV at its one k-point. The others are averaged in, and the mean is unsound if they are the majority.", "By our own rule, a cell is partly crystallised if its cations' strongest Bragg peak is over half a perfect crystal's. Glassy ones have 0.15 to 0.4 of it, and some lie between.", "The hybrid's gaps of these glasses can miss those of real films by about 2 eV either way. Silica's is 9.9 eV against a measured 8.9 (Afanas'ev and Stesmans, 2000).", "The quick quench leaves defects in some films, such as molecules of water, or silicon with under four anions."], "this_stack": {"electron_barrier_ev": 0.345, "hole_barrier_ev": 2.973, "r2scan_gap_at_one_k_point_ev": 1.879}, "mean_of_all_stacks": {"electron_barrier_ev": 0.733, "hole_barrier_ev": 2.585, "percent_with_a_gap": 100.0}, "partly_crystallised": false, "strongest_bragg_peak_of_the_cations": 0.246, "closest_pair_across_without_hydrogen": {"atoms": "S–O", "angstrom": 3.0}, "hydrogens_on_no_anion": 0, "oxygens_with_two_or_more_hydrogens": 1, "quench_ps": 15.3, "structure_from_learned_potential": {"lattice_angstrom": [[11.0, 0.0, 0.0], [-5.5, 9.526, 0.0], [0.0, 0.0, 27.275]], "sites_fractional": [["Mo", 0.1665, 0.6715, 0.0522], ["S", 0.8332, 0.338, 0.9949], ["S", 0.8327, 0.3379, 0.1088], ["Mo", 0.3334, 0.005, 0.0519], ["S", 0.9999, 0.6714, 0.995], ["S", 0.9989, 0.6721, 0.1089], ["Mo", 0.1672, 0.1728, 0.0517], ["S", 0.8336, 0.8387, 0.9947], ["S", 0.8339, 0.8414, 0.1079], ["Mo", 0.3327, 0.5049, 0.0519], ["S", 0.0012, 0.1737, 0.9945], ["S", 0.0001, 0.1722, 0.1086], ["Mo", 0.4995, 0.8386, 0.0518], ["S", 0.1663, 0.5055, 0.9951], ["S", 0.1665, 0.5054, 0.1091], ["Mo", 0.4998, 0.3384, 0.0516], ["S", 0.167, 0.0058, 0.9948], ["S", 0.1661, 0.0056, 0.1086], ["Mo", 0.6665, 0.6718, 0.0516], ["S", 0.3336, 0.3392, 0.9948], ["S", 0.3339, 0.3391, 0.1088], ["Mo", 0.8335, 0.0062, 0.0511], ["S", 0.4988, 0.6717, 0.9953], ["S", 0.5004, 0.6725, 0.1084], ["Mo", 0.6663, 0.1713, 0.0517], ["S", 0.3326, 0.8379, 0.9951], ["S", 0.3331, 0.8385, 0.109], ["Mo", 0.8322, 0.5043, 0.0519], ["S", 0.5, 0.1716, 0.9948], ["S", 0.5003, 0.1724, 0.1088], ["Mo", 0.9999, 0.839, 0.0516], ["S", 0.6663, 0.5048, 0.9946], ["S", 0.6654, 0.5045, 0.1087], ["Mo", 0.0003, 0.339, 0.0519], ["S", 0.6656, 0.0048, 0.9946], ["S", 0.6669, 0.0053, 0.1085], ["Ga", 0.8672, 0.9254, 0.4282], ["Ga", 0.7227, 0.7172, 0.7287], ["O", 0.0453, 0.1459, 0.2759], ["O", 0.2247, 0.8234, 0.3973], ["Ga", 0.3848, 0.4024, 0.3367], ["Ga", 0.9858, 0.386, 0.7789], ["Ga", 0.9017, 0.2135, 0.4958], ["O", 0.0733, 0.5261, 0.5582], ["Ga", 0.42, 0.5294, 0.6613], ["O", 0.3264, 0.4475, 0.7205], ["Ga", 0.6898, 0.931, 0.8028], ["Ga", 0.1361, 0.3747, 0.4098], ["O", 0.1299, 0.0442, 0.6128], ["O", 0.4846, 0.9841, 0.7079], ["O", 0.1701, 0.8713, 0.5139], ["O", 0.0245, 0.22, 0.5472], ["O", 0.6476, 0.9948, 0.5527], ["O", 0.2328, 0.5421, 0.2794], ["Ga", 0.2319, 0.1998, 0.6556], ["O", 0.296, 0.7004, 0.7323], ["O", 0.4663, 0.3245, 0.3778], ["O", 0.6758, 0.1549, 0.6274], ["Ga", 0.1278, 0.6826, 0.7087], ["Nb", 0.8143, 0.108, 0.6107], ["O", 0.6446, 0.4819, 0.8355], ["Nb", 0.6107, 0.7941, 0.5767], ["O", 0.481, 0.047, 0.5033], ["O", 0.4688, 0.529, 0.4476], ["Ga", 0.4386, 0.9603, 0.3037], ["O", 0.2053, 0.0448, 0.3354], ["O", 0.5706, 0.2767, 0.5746], ["O", 0.8036, 0.4676, 0.6197], ["O", 0.273, 0.6438, 0.4762], ["Ga", 0.9817, 0.1765, 0.3319], ["O", 0.4979, 0.8693, 0.4247], ["Nb", 0.0994, 0.8302, 0.4489], ["O", 0.5024, 0.0824, 0.356], ["Ga", 0.1861, 0.1393, 0.3954], ["O", 0.7218, 0.7793, 0.7934], ["O", 0.4925, 0.1163, 0.2637], ["Ga", 0.7093, 0.3719, 0.5264], ["Ga", 0.5092, 0.2387, 0.3213], ["Ga", 0.8208, 0.5152, 0.3474], ["Ga", 0.4722, 0.0311, 0.7756], ["O", 0.1593, 0.4702, 0.8058], ["O", 0.968, 0.7801, 0.5863], ["O", 0.5094, 0.8418, 0.3087], ["O", 0.7081, 0.5485, 0.7399], ["O", 0.0387, 0.7371, 0.7575], ["O", 0.9177, 0.0797, 0.6599], ["O", 0.2379, 0.5611, 0.3836], ["Ga", 0.6958, 0.1748, 0.3701], ["O", 0.1844, 0.2619, 0.4499], ["O", 0.1931, 0.8852, 0.6864], ["O", 0.0106, 0.6094, 0.3374], ["O", 0.7814, 0.252, 0.5298], ["Ga", 0.6864, 0.9062, 0.3339], ["O", 0.0632, 0.6124, 0.6461], ["Nb", 0.6063, 0.9835, 0.4746], ["O", 0.4535, 0.6594, 0.6109], ["O", 0.7422, 0.5779, 0.3018], ["O", 0.5544, 0.4746, 0.6509], ["O", 0.7795, 0.0946, 0.3341], ["O", 0.6783, 0.7466, 0.8919], ["O", 0.5292, 0.7765, 0.5112], ["Ga", 0.2005, 0.2599, 0.5163], ["Ga", 0.6214, 0.6342, 0.8382], ["O", 0.9989, 0.3432, 0.3565], ["Ga", 0.0851, 0.5425, 0.4921], ["Ga", 0.1246, 0.3961, 0.5878], ["O", 0.7368, 0.9797, 0.734], ["Nb", 0.6132, 0.3478, 0.6455], ["O", 0.1337, 0.1017, 0.7099], ["O", 0.9999, 0.2518, 0.7419], ["O", 0.6942, 0.1479, 0.4352], ["O", 0.4493, 0.5991, 0.8163], ["O", 0.4971, 0.665, 0.2224], ["Ga", 0.566, 0.4461, 0.4295], ["O", 0.277, 0.4442, 0.5369], ["O", 0.4924, 0.5895, 0.3319], ["Ga", 0.4017, 0.1518, 0.4803], ["O", 0.5272, 0.9266, 0.8089], ["Ga", 0.8213, 0.7295, 0.258], ["Ga", 0.3148, 0.7289, 0.4154], ["Ga", 0.1177, 0.5222, 0.3285], ["Ga", 0.4016, 0.5882, 0.4959], ["O", 0.3912, 0.2929, 0.2863], ["O", 0.7104, 0.3274, 0.3376], ["O", 0.2566, 0.8298, 0.2983], ["O", 0.9445, 0.9795, 0.8872], ["Ga", 0.9426, 0.9093, 0.6306], ["Ga", 0.4201, 0.6582, 0.2815], ["Ga", 0.6836, 0.6673, 0.3499], ["O", 0.0039, 0.4894, 0.7244], ["O", 0.7073, 0.8207, 0.3911], ["O", 0.288, 0.9884, 0.7835], ["O", 0.0067, 0.819, 0.2761], ["O", 0.5435, 0.2209, 0.7797], ["Nb", 0.3196, 0.5646, 0.7681], ["O", 0.6705, 0.6698, 0.5552], ["Ga", 0.5715, 0.8783, 0.6978], ["Nb", 0.1115, 0.8375, 0.3309], ["O", 0.2532, 0.055, 0.4379], ["Nb", 0.9439, 0.0698, 0.7364], ["O", 0.7324, 0.5686, 0.3972], ["O", 0.7507, 0.8124, 0.2989], ["O", 0.0248, 0.6403, 0.4552], ["O", 0.6459, 0.9151, 0.6367], ["O", 0.548, 0.6993, 0.7074], ["O", 0.2531, 0.068, 0.2234], ["O", 0.9525, 0.3135, 0.6262], ["Ga", 0.3687, 0.008, 0.6651], ["O", 0.8286, 0.9316, 0.5824], ["O", 0.8342, 0.3789, 0.8063], ["O", 0.8863, 0.8446, 0.6949], ["O", 0.845, 0.5572, 0.528], ["O", 0.8607, 0.0882, 0.8143], ["O", 0.293, 0.1634, 0.5317], ["Ga", 0.9706, 0.6072, 0.5889], ["Ga", 0.5494, 0.0927, 0.5715], ["O", 0.007, 0.9805, 0.7839], ["O", 0.2072, 0.2991, 0.3594], ["Ga", 0.8454, 0.7292, 0.5319], ["O", 0.9895, 0.0752, 0.3891], ["Nb", 0.1248, 0.9267, 0.75], ["Ga", 0.2049, 0.1401, 0.2749], ["O", 0.367, 0.9802, 0.5977], ["O", 0.7645, 0.6944, 0.1965], ["O", 1.0, 0.837, 0.389], ["O", 0.0138, 0.3718, 0.4595], ["O", 0.8088, 0.0226, 0.4744], ["O", 0.4061, 0.1946, 0.6621], ["O", 0.2487, 0.3649, 0.6304], ["Nb", 0.6893, 0.4036, 0.7825], ["Ga", 0.2147, 0.9877, 0.5669], ["O", 0.5716, 0.3244, 0.4751], ["Ga", 0.9078, 0.4235, 0.6674], ["O", 0.7135, 0.3353, 0.6995], ["O", 0.9233, 0.8404, 0.4764], ["H", 0.423, 0.6009, 0.201], ["H", 0.1809, 0.9736, 0.2159], ["H", 0.67, 0.6814, 0.1979], ["H", 0.4131, 0.1009, 0.2418], ["H", 0.6107, 0.7159, 0.918], ["H", 0.9074, 0.0702, 0.8419], ["H", 0.8529, 0.8958, 0.8931], ["H", 0.9876, 0.9507, 0.8625]]}, "structure_after_r2scan": {"lattice_angstrom": [[11.0, 0.0, 0.0], [-5.5, 9.526, 0.0], [0.0, 0.0, 27.275]], "sites_fractional": [["Mo", 0.1436, 0.6917, 0.0443], ["S", 0.8101, 0.3587, 0.9871], ["S", 0.8103, 0.3586, 0.1016], ["Mo", 0.3102, 0.0253, 0.0448], ["S", 0.9769, 0.6921, 0.9871], ["S", 0.9773, 0.6917, 0.1017], ["Mo", 0.1433, 0.1915, 0.0444], ["S", 0.8101, 0.8583, 0.9879], ["S", 0.8104, 0.8599, 0.1015], ["Mo", 0.3097, 0.5245, 0.044], ["S", 0.9769, 0.1917, 0.987], ["S", 0.9768, 0.192, 0.1016], ["Mo", 0.4769, 0.859, 0.0444], ["S", 0.1432, 0.525, 0.9869], ["S", 0.1436, 0.5249, 0.1015], ["Mo", 0.4767, 0.3584, 0.0442], ["S", 0.1442, 0.025, 0.9874], ["S", 0.1432, 0.0251, 0.1019], ["Mo", 0.6437, 0.6918, 0.0447], ["S", 0.3097, 0.3577, 0.9869], ["S", 0.3101, 0.3584, 0.1015], ["Mo", 0.8101, 0.0257, 0.0443], ["S", 0.4774, 0.6922, 0.9872], ["S", 0.4761, 0.6913, 0.1014], ["Mo", 0.6434, 0.192, 0.0443], ["S", 0.3103, 0.859, 0.9873], ["S", 0.3101, 0.8582, 0.1018], ["Mo", 0.8103, 0.5254, 0.0444], ["S", 0.4764, 0.1914, 0.9871], ["S", 0.4771, 0.1924, 0.1018], ["Mo", 0.9772, 0.8586, 0.0446], ["S", 0.6438, 0.5257, 0.987], ["S", 0.643, 0.5243, 0.1016], ["Mo", 0.9768, 0.3585, 0.0442], ["S", 0.6433, 0.0253, 0.987], ["S", 0.6435, 0.0255, 0.1017], ["Ga", 0.8736, 0.9245, 0.4298], ["Ga", 0.7213, 0.6976, 0.7281], ["O", 0.0481, 0.1389, 0.2784], ["O", 0.2311, 0.821, 0.4007], ["Ga", 0.3884, 0.4004, 0.3366], ["Ga", 0.0163, 0.3996, 0.779], ["Ga", 0.9064, 0.2093, 0.4987], ["O", 0.074, 0.5171, 0.5593], ["Ga", 0.4225, 0.5135, 0.6598], ["O", 0.3234, 0.4284, 0.7192], ["Ga", 0.6731, 0.8835, 0.8147], ["Ga", 0.1437, 0.3746, 0.4108], ["O", 0.1288, 0.0365, 0.6163], ["O", 0.4962, 0.9925, 0.7124], ["O", 0.1742, 0.8708, 0.5169], ["O", 0.0381, 0.2183, 0.5455], ["O", 0.6506, 0.9938, 0.5585], ["O", 0.2421, 0.5421, 0.2812], ["Ga", 0.2299, 0.1896, 0.6614], ["O", 0.3332, 0.7088, 0.7212], ["O", 0.4639, 0.3197, 0.38], ["O", 0.6656, 0.154, 0.6327], ["Ga", 0.1517, 0.6836, 0.7058], ["Nb", 0.8056, 0.0976, 0.6235], ["O", 0.6674, 0.472, 0.8426], ["Nb", 0.6107, 0.7951, 0.5825], ["O", 0.4849, 0.0436, 0.5057], ["O", 0.4965, 0.5464, 0.4524], ["Ga", 0.4435, 0.9559, 0.3057], ["O", 0.2134, 0.0442, 0.3376], ["O", 0.5725, 0.2738, 0.5763], ["O", 0.8051, 0.455, 0.6188], ["O", 0.2784, 0.6383, 0.4778], ["Ga", 0.9898, 0.1768, 0.3343], ["O", 0.5052, 0.8662, 0.4284], ["Nb", 0.1052, 0.8282, 0.4519], ["O", 0.5062, 0.0777, 0.3583], ["Ga", 0.1987, 0.1434, 0.3969], ["O", 0.7345, 0.7569, 0.7926], ["O", 0.4972, 0.1126, 0.2662], ["Ga", 0.7085, 0.3647, 0.5273], ["Ga", 0.5108, 0.2331, 0.3236], ["Ga", 0.825, 0.5109, 0.3473], ["Ga", 0.4745, 0.0148, 0.7801], ["O", 0.1908, 0.5027, 0.8043], ["O", 0.9658, 0.7708, 0.5865], ["O", 0.5172, 0.8405, 0.3093], ["O", 0.6899, 0.5229, 0.744], ["O", 0.0534, 0.7234, 0.7554], ["O", 0.8975, 0.0857, 0.6766], ["O", 0.2449, 0.5606, 0.385], ["Ga", 0.7, 0.171, 0.3722], ["O", 0.2132, 0.2764, 0.4497], ["O", 0.2025, 0.8823, 0.687], ["O", 0.0155, 0.6071, 0.3392], ["O", 0.7813, 0.2469, 0.5292], ["Ga", 0.695, 0.9059, 0.3338], ["O", 0.057, 0.6123, 0.647], ["Nb", 0.6121, 0.981, 0.4783], ["O", 0.4532, 0.6496, 0.6126], ["O", 0.7496, 0.5761, 0.3015], ["O", 0.5641, 0.4682, 0.6507], ["O", 0.7875, 0.0941, 0.3362], ["O", 0.6549, 0.7661, 0.8763], ["O", 0.5309, 0.7777, 0.5164], ["Ga", 0.2129, 0.2626, 0.5164], ["Ga", 0.6322, 0.6133, 0.8359], ["O", 0.0051, 0.3442, 0.3577], ["Ga", 0.091, 0.5364, 0.4933], ["Ga", 0.1255, 0.3841, 0.588], ["O", 0.7244, 0.9509, 0.7432], ["Nb", 0.6236, 0.3404, 0.6484], ["O", 0.1235, 0.0848, 0.7135], ["O", 0.0052, 0.2329, 0.7622], ["O", 0.6989, 0.1426, 0.437], ["O", 0.4613, 0.5671, 0.8107], ["O", 0.5146, 0.6682, 0.224], ["Ga", 0.5699, 0.4442, 0.4306], ["O", 0.2868, 0.4443, 0.5393], ["O", 0.4987, 0.5869, 0.3326], ["Ga", 0.4054, 0.1472, 0.4821], ["O", 0.508, 0.8815, 0.8059], ["Ga", 0.8281, 0.7286, 0.2579], ["Ga", 0.3228, 0.7272, 0.4178], ["Ga", 0.1253, 0.523, 0.3299], ["Ga", 0.4107, 0.5893, 0.4993], ["O", 0.3954, 0.2882, 0.2878], ["O", 0.711, 0.3228, 0.3397], ["O", 0.2618, 0.8257, 0.3018], ["O", 0.967, 0.9584, 0.8889], ["Ga", 0.9465, 0.8897, 0.6326], ["Ga", 0.4295, 0.6572, 0.2815], ["Ga", 0.6905, 0.6657, 0.3499], ["O", 0.0531, 0.481, 0.7188], ["O", 0.718, 0.8213, 0.3909], ["O", 0.2927, 0.9842, 0.7846], ["O", 0.0109, 0.8189, 0.2805], ["O", 0.5682, 0.2054, 0.7884], ["Nb", 0.3432, 0.5642, 0.7631], ["O", 0.6804, 0.6806, 0.56], ["Ga", 0.5505, 0.8545, 0.7066], ["Nb", 0.1173, 0.8359, 0.3338], ["O", 0.2563, 0.0516, 0.44], ["Nb", 0.9289, 0.0504, 0.7482], ["O", 0.735, 0.5627, 0.3967], ["O", 0.7539, 0.8085, 0.2985], ["O", 0.0306, 0.638, 0.4588], ["O", 0.6288, 0.9058, 0.6443], ["O", 0.5478, 0.6783, 0.7091], ["O", 0.2583, 0.0656, 0.2245], ["O", 0.9526, 0.3046, 0.626], ["Ga", 0.38, 0.0094, 0.6684], ["O", 0.8309, 0.9383, 0.5949], ["O", 0.8672, 0.4018, 0.8039], ["O", 0.8842, 0.8283, 0.6953], ["O", 0.8422, 0.5508, 0.5284], ["O", 0.8415, 0.0466, 0.8239], ["O", 0.2982, 0.1608, 0.5335], ["Ga", 0.9687, 0.5974, 0.588], ["Ga", 0.5512, 0.0902, 0.5741], ["O", 0.0062, 0.957, 0.7883], ["O", 0.2106, 0.2975, 0.359], ["Ga", 0.8444, 0.7217, 0.5317], ["O", 0.0001, 0.0802, 0.3937], ["Nb", 0.1271, 0.9148, 0.7514], ["Ga", 0.2082, 0.1342, 0.2761], ["O", 0.3702, 0.9793, 0.6006], ["O", 0.7953, 0.707, 0.1944], ["O", 0.0067, 0.8366, 0.392], ["O", 0.0198, 0.3656, 0.4607], ["O", 0.8123, 0.017, 0.4778], ["O", 0.4105, 0.1933, 0.6667], ["O", 0.249, 0.3508, 0.6307], ["Nb", 0.7018, 0.3933, 0.7859], ["Ga", 0.2204, 0.9886, 0.5698], ["O", 0.5726, 0.3203, 0.4759], ["Ga", 0.9217, 0.4234, 0.6692], ["O", 0.7414, 0.3447, 0.7027], ["O", 0.9272, 0.8376, 0.4782], ["H", 0.4465, 0.6205, 0.1984], ["H", 0.1835, 0.9794, 0.2113], ["H", 0.7009, 0.6923, 0.1911], ["H", 0.4228, 0.0999, 0.2426], ["H", 0.5901, 0.7506, 0.9029], ["H", 0.8969, 0.0378, 0.8505], ["H", 0.876, 0.8764, 0.8946], ["H", 0.0007, 0.938, 0.8588]]}, "definitions": "The barrier for holes is the channel's valence edge less the insulator's, and that for electrons is the insulator's conduction edge less the channel's. By our own rule, the glass's valence edge passes over one filled level for every 20 anions, which in oxides usually puts it 0.2 to 0.7 eV under the highest, and with nitrogen can put it further. Its conduction edge passes over up to as many empty levels that are spread over fewer than ten atoms.", "run_times": ["r²SCAN and HSE06 on the channel in our DFT code, 2 runs (3 to 12 atoms): 8 to 30 s each on 16 vCPUs (AMD EPYC, Intel Xeon).", "melt, quench and vibrations of the glass with PET-MAD, 6 runs (119 atoms): 2,538 to 2,994 s each on 4 vCPUs (AMD EPYC).", "r²SCAN relaxation of the glass in our DFT code, 6 runs (119 atoms): 226 to 784 s each on 16 vCPUs (AMD EPYC).", "levels of the glass in our DFT code, once with HSE06 and twice with dielectric-dependent PBE0, 6 runs (119 atoms): 378 to 863 s each on 16 vCPUs (AMD EPYC, Intel Xeon).", "melt and quench of the film with PET-MAD, 16 runs (147 atoms): 2,465 to 3,676 s each on 4 vCPUs (AMD EPYC).", "relaxation of the sheet on the film with PET-MAD and D3, 16 runs (183 atoms): 520 to 2,591 s each on 4 vCPUs (AMD EPYC).", "r²SCAN+rVV10 relaxation of the stack in our DFT code, 16 runs (183 atoms): 68 to 281 s each on 16 vCPUs (AMD EPYC, Intel Xeon)."]}